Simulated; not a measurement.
{"material": "amorphous Hf₆₈Si₃₂ oxide", "family": "amorphous high-κ oxides", "design": {"base": "Hf", "second": "Si", "second_percent": 32, "third": null, "third_percent": 0, "fourth": null, "fourth_percent": 0, "nitrogen": 0}, "nominal_atomic_percent": {"Hf": 22.67, "O": 66.67, "Si": 10.67}, "method": "One cell of this glass, which learned potentials quenched from the melt and DFT then relaxed. One cell's values scatter about the glass's. Springs kept the hot anions from pairing. So fast a quench leaves more disorder than a real glass has, and the composition may really crystallise or unmix. VASP then calculated the cells in r²SCAN+rVV10 at one k-point, without spin. A cell counts as relaxed if no force is over 0.15 eV/Å. A learned potential proposes how the ions follow a strain or a field, and directions in which it slides are pinned. That can leave one cell's modulus a fifth too high. The moduli are Voigt's averages, an upper bound. Neighbours are counted within 1.32 times the cation's usual distance to its three nearest anions, and their means are over the cations. The mean bond length averages each kind of bond's median. The formation energy is from the elements' crystals and molecules, whose runs had their own cutoff and k-meshes, with no correction. The electrons' responses are plain r²SCAN's. The spectrum is of independent electrons on a finer mesh, with the empty bands raised by HSE06's shift. Tauc's line is fitted where α is 30,000 to 200,000 per cm, and no gap is given where it ends well below the cells' lowest transitions. The index is at 633 nm, from ε∞ in a finite field, with that spectrum's dispersion.", "check_against_measurements": {"summary": "Against measurements on dense films and bulk glasses of oxides and oxynitrides, this method's mean error, and its root-mean-square error in a change, were: density 1% low and 5% (45 cases); Young's modulus 18% low and 21% (29 cases); index 1% high and 3% (34 cases); dielectric constant κ 3% low and 37% (76 cases); Tauc gap 13% low and 23% (31 cases, and 1 with no value). Over amorphous materials of all sorts, they were 1% high and 2% for 50 bond lengths, and 1% high and 13% for 53 coordination numbers. No formation energy or thermal conductivity was compared.", "properties": {"density": {"bar": "met", "least_change_taken_as_resolved": "12%"}, "Young's modulus": {"bar": "missed, with an error in a change of 21% (23% among films), against a bar of 11% and 64% for predicting no change", "least_change_taken_as_resolved": "26%"}, "refractive index": {"bar": "missed, with an error in a change of 4.1% among films, against a bar of 3.5% and 19% for predicting no change", "least_change_taken_as_resolved": "7%"}, "dielectric constant κ": {"bar": "missed, with an error in a change of 37% (45% among films), against a bar of 15% and 90% for predicting no change", "least_change_taken_as_resolved": "57%"}, "Tauc gap": {"bar": "missed, with an error in a change of 23%, against a bar of 9% and 39% for predicting no change", "least_change_taken_as_resolved": "26%"}, "mean bond length": {"bar": "missed, with an error in a change of 2.7% among films, against a bar of 2% and 22% for predicting no change", "least_change_taken_as_resolved": "4%"}, "mean coordination number": {"bar": "missed, with an error in a change of 13% (15% among films), against a bar of 10% and 69% for predicting no change", "least_change_taken_as_resolved": "17%"}}}, "atoms_in_the_cell": {"Hf": 23, "O": 68, "Si": 11}, "density_g_per_cm3": 7.25, "youngs_modulus_gpa": 122.257, "mean_coordination": 5.588, "mean_bond_length_angstrom": 2.004, "formation_energy_ev_per_atom": -3.458, "static_dielectric_constant": 12.624, "refractive_index": 1.922, "tauc_gap_ev": 5.871, "bulk_modulus_gpa": 106.515, "shear_modulus_gpa": 46.709, "electronic_dielectric_constant": 3.606, "hse06_gap_between_levels_at_gamma_ev": 5.75, "failures": [], "structure_from_the_learned_potential": {"cubic_cell_side_angstrom": 10.833, "positions_angstrom": {"Hf": [[7.63, 2.083, 8.271], [7.018, 2.131, 4.829], [10.348, 2.277, 5.56], [5.164, 3.547, 2.279], [3.061, 2.246, 4.559], [10.036, 5.054, 7.414], [10.284, 1.858, 10.433], [7.57, 0.596, 1.601], [4.474, 1.006, 7.455], [6.037, 8.234, 10.808], [2.055, 3.513, 8.109], [4.865, 7.266, 2.809], [9.177, 10.353, 6.624], [2.381, 7.388, 0.288], [8.405, 7.369, 2.781], [1.775, 3.89, 0.507], [2.017, 0.267, 1.301], [4.302, 7.991, 7.846], [10.066, 5.861, 10.492], [0.753, 8.293, 8.221], [10.387, 3.014, 2.551], [7.126, 5.955, 8.488], [10.39, 9.28, 0.722]], "O": [[1.553, 6.049, 4.71], [7.857, 2.638, 10.268], [4.708, 9.865, 7.911], [9.041, 2.593, 3.957], [3.138, 4.149, 4.003], [3.394, 3.331, 1.421], [2.89, 6.439, 2.476], [4.192, 8.942, 3.755], [6.089, 10.206, 0.325], [1.74, 9.05, 1.078], [6.143, 7.187, 6.939], [2.681, 7.742, 9.133], [8.64, 9.663, 2.264], [0.696, 6.617, 7.051], [8.493, 1.566, 6.309], [7.095, 0.721, 3.439], [1.969, 9.947, 4.911], [5.394, 7.01, 9.344], [7.223, 3.656, 1.808], [5.323, 5.398, 2.845], [0.328, 0.668, 6.536], [2.857, 2.176, 6.567], [9.808, 4.406, 5.456], [7.554, 8.335, 9.452], [0.348, 3.322, 7.072], [0.213, 10.245, 2.474], [7.705, 10.724, 8.171], [0.942, 2.327, 4.154], [7.795, 5.318, 10.476], [9.476, 7.338, 1.074], [9.822, 8.246, 3.866], [6.667, 7.563, 1.68], [3.131, 7.485, 6.32], [1.299, 2.585, 9.816], [9.544, 1.63, 8.665], [9.185, 6.454, 8.659], [7.12, 4.116, 4.97], [4.159, 0.36, 5.405], [8.747, 10.348, 10.676], [10.229, 3.896, 0.563], [9.3, 1.578, 1.464], [6.701, 7.505, 4.206], [3.047, 0.539, 3.131], [0.355, 4.879, 9.049], [1.168, 5.848, 0.462], [4.273, 7.864, 0.896], [3.153, 4.697, 9.82], [2.719, 4.993, 6.96], [3.591, 0.42, 0.075], [0.982, 4.533, 2.573], [0.469, 0.072, 10.694], [5.536, 3.95, 10.821], [5.749, 1.596, 1.171], [8.205, 4.151, 7.864], [5.092, 2.484, 4.002], [7.912, 8.962, 6.062], [1.027, 2.053, 1.467], [9.788, 9.411, 8.477], [8.284, 6.298, 5.914], [9.608, 0.005, 4.643], [5.722, 1.196, 9.3], [0.277, 7.877, 10.147], [6.085, 1.862, 6.731], [8.775, 5.52, 3.339], [10.83, 9.039, 6.337], [1.981, 9.808, 7.648], [3.912, 2.679, 8.722], [5.683, 4.554, 8.41]], "Si": [[2.089, 6.257, 6.212], [7.21, 3.894, 0.234], [7.203, 7.569, 5.746], [2.153, 5.3, 3.407], [5.17, 0.719, 10.762], [4.593, 3.998, 9.456], [1.185, 10.154, 6.281], [9.834, 9.811, 3.466], [8.373, 9.703, 9.232], [3.454, 10.232, 4.296], [8.431, 5.004, 4.826]]}}, "structure_relaxed_by_dft": {"cubic_cell_side_angstrom": 10.801, "positions_angstrom": {"Hf": [[7.589, 2.09, 8.239], [6.976, 2.114, 4.823], [10.308, 2.27, 5.532], [5.154, 3.522, 2.27], [3.038, 2.246, 4.543], [10.016, 5.051, 7.374], [10.237, 1.854, 10.386], [7.545, 0.574, 1.598], [4.448, 0.991, 7.449], [6.006, 8.201, 10.761], [2.035, 3.508, 8.084], [4.868, 7.244, 2.785], [9.157, 10.351, 6.64], [2.365, 7.359, 0.29], [8.39, 7.366, 2.774], [1.764, 3.875, 0.513], [1.993, 0.277, 1.296], [4.296, 7.958, 7.826], [10.036, 5.847, 10.456], [0.765, 8.285, 8.206], [10.322, 3.022, 2.53], [7.118, 5.949, 8.458], [10.366, 9.248, 0.726]], "O": [[1.533, 6.047, 4.686], [7.852, 2.638, 10.23], [4.718, 9.822, 7.955], [8.992, 2.584, 3.942], [3.125, 4.148, 3.999], [3.378, 3.291, 1.435], [2.878, 6.419, 2.448], [4.193, 8.912, 3.734], [6.053, 10.168, 0.304], [1.735, 9.033, 1.076], [6.12, 7.17, 6.906], [2.673, 7.713, 9.101], [8.631, 9.625, 2.282], [0.694, 6.616, 7.031], [8.457, 1.565, 6.294], [7.077, 0.695, 3.439], [1.967, 9.94, 4.893], [5.363, 6.948, 9.314], [7.227, 3.633, 1.817], [5.314, 5.378, 2.824], [0.328, 0.686, 6.534], [2.84, 2.157, 6.547], [9.786, 4.39, 5.422], [7.523, 8.267, 9.403], [0.343, 3.318, 7.043], [0.227, 10.236, 2.471], [7.654, 10.677, 8.155], [0.933, 2.321, 4.131], [7.771, 5.313, 10.444], [9.447, 7.31, 1.066], [9.824, 8.216, 3.868], [6.66, 7.558, 1.663], [3.123, 7.491, 6.286], [1.276, 2.577, 9.78], [9.5, 1.57, 8.619], [9.167, 6.44, 8.627], [7.088, 4.102, 4.956], [4.168, 0.337, 5.408], [8.689, 10.281, 10.666], [10.184, 3.89, 0.546], [9.263, 1.562, 1.454], [6.689, 7.488, 4.185], [3.051, 0.54, 3.113], [0.371, 4.868, 9.015], [1.152, 5.828, 0.468], [4.258, 7.839, 0.88], [3.148, 4.687, 9.814], [2.711, 4.996, 6.942], [3.569, 0.425, 0.062], [0.974, 4.515, 2.555], [0.447, 0.07, 10.657], [5.523, 3.94, 0.007], [5.732, 1.59, 1.173], [8.203, 4.137, 7.839], [5.072, 2.464, 3.993], [7.902, 8.95, 6.046], [1.0, 2.054, 1.447], [9.757, 9.378, 8.473], [8.265, 6.278, 5.892], [9.6, 0.023, 4.648], [5.708, 1.22, 9.276], [0.293, 7.854, 10.126], [6.052, 1.855, 6.718], [8.755, 5.5, 3.306], [0.01, 9.03, 6.339], [2.004, 9.813, 7.636], [3.891, 2.672, 8.699], [5.704, 4.505, 8.397]], "Si": [[2.081, 6.259, 6.184], [7.201, 3.886, 0.24], [7.192, 7.561, 5.727], [2.138, 5.291, 3.389], [5.148, 0.721, 10.726], [4.587, 3.982, 9.435], [1.195, 10.15, 6.271], [9.835, 9.788, 3.48], [8.327, 9.654, 9.209], [3.458, 10.204, 4.281], [8.404, 4.982, 4.792]]}}, "run_times": ["melt and quench on the learned potential PET-MAD-S 1.6 (with VASP's single points, to correct its pressure), 6 runs (99 to 102 atoms): 3,000 to 7,481 s each on 4 vCPUs (AMD EPYC, Intel Xeon).", "r²SCAN+rVV10 relaxation in VASP, 6 runs (99 to 102 atoms): 316 to 905 s each on 16 vCPUs (AMD EPYC, Intel Xeon).", "r²SCAN response to a field in VASP, 4 runs (99 to 102 atoms): 1,341 to 2,373 s each on 16 vCPUs (AMD EPYC).", "r²SCAN+rVV10 force constants in VASP, 4 runs (99 to 102 atoms): 495 to 919 s each on 16 vCPUs (AMD EPYC, Intel Xeon).", "r²SCAN+rVV10 elastic constants in VASP, 5 runs (99 to 102 atoms): 850 to 1,278 s each on 16 vCPUs (AMD EPYC, Intel Xeon).", "HSE06 levels in VASP, 4 runs (99 to 102 atoms): 126 to 265 s each on 16 vCPUs (AMD EPYC, Intel Xeon).", "r²SCAN optical spectrum in VASP, 4 runs (99 to 102 atoms): 425 to 614 s each on 16 vCPUs (AMD EPYC, Intel Xeon).", "r²SCAN+rVV10 elastic constants in VASP, with no result: 1,111 s on 16 vCPUs (Intel Xeon)."]}